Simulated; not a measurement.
{"formula": "Ba2SbO5", "space_group": "Pnma", "property": "orbital make-up of the electronic states", "method": {"name": "r²SCAN, with Löwdin's projections of the states", "program": "our DFT code", "known_error": "In our tests on 61 crystals, our DFT code and VASP agreed within 0.05 eV on a centre and 1 point on a share nine times in ten, but another choice of orbitals often changes a share by 10 to 60% of itself, and typically moves a centre by 0.1 eV, or by 0.3 for an early metal's d and 0.7 for a metal's p."}, "notes": ["Our DFT code projects the states on free atoms' orbitals, made orthogonal by Löwdin's method, and our own script averages over energy, so counts and shares are approximate.", "A shell's centre is the mean energy of the middle 80% of its filled states, over all its element's atoms, and its marks are the means around their 10% and 90% points. Its count includes its share of the bonds, so a formally empty shell has one too.", "What a shell has below the lowest energy that is counted, as in the 2s bands of N, O and F, is left out, so its count can be short.", "Energies are from the Fermi level, and states are counted down to −12 eV, or −17 for Ba 5p and Sb 5s. A shell may have gaps between its marks, so its centre is a mean and needn't be a level. Weight in a distant band can pull a mark far out, and the centre too.", "Densities of states are of both spins, and are converged to about 5%, except beside narrow peaks and in dips. Those at the Fermi level are averaged over about 0.1 eV, so beside a steep edge they take in its tail.", "The rest of the states lies in shells that aren't named, such as most elements' outer s, or in no orbital, as between the atoms. Most metals' empty p shells aren't projected on, so their neighbours' counts and shares take in part of that weight.", "The empty d shell of Ba is projected on for the shares, and not for the counts.", "The d shell of Ba is wide enough to take in part of the neighbours' states, so its weight at the Fermi level can be too high.", "These states are calculated without spin–orbit coupling, which would split Ba 5p and Sb 5p.", "The remaining notes are on the crystal's structure and ground state.", "r²SCAN can give a metal moments that are too large, or that the real one lacks, and can choose the wrong order."], "caution": "The crystal's structure or ground state is in some doubt; see the notes after the results.", "values": {"filled_shells": {"Ba 5p": {"electrons_per_atom": 5.9, "centre_eV": -10.42, "lower_mark_eV": -10.8, "upper_mark_eV": -9.5}, "Sb 5s": {"electrons_per_atom": 0.7, "centre_eV": -7.26, "lower_mark_eV": -8.8, "upper_mark_eV": -5.4}, "Sb 5p": {"electrons_per_atom": 1.0, "centre_eV": -3.94, "lower_mark_eV": -6.3, "upper_mark_eV": -2.4}, "O 2p": {"electrons_per_atom": 5.1, "centre_eV": -1.68, "lower_mark_eV": -4.7, "upper_mark_eV": -0.5}}, "states_at_the_fermi_level_per_eV_per_atom": 0.47, "mean_states_per_eV_per_atom_in_ranges_from_the_fermi_level": {"−1.5 to 0 eV": 1.19, "−0.3 to 0 eV": 0.55, "0 to 0.3 eV": 0.36, "0 to 1.5 eV": 0.084}, "shares_at_the_fermi_level_percent": {"O 2p": 95, "Ba 5d": 3, "the rest": 2}, "states_at_the_fermi_level_per_eV_per_atom_of_its_element": {"Ba 5d": 0.053, "Sb 5s": 0.001, "Sb 5p": 0.006, "O 2p": 0.71}}, "structure": {"cell": {"a": 7.533, "b": 5.766, "c": 11.638}, "sites": [["Ba", "4c", 0.015, 0.25, 0.2213], ["Ba", "4c", 0.3399, 0.25, 0.9174], ["Sb", "4c", 0.3322, 0.25, 0.5617], ["O", "4a", 0, 0, 0], ["O", "4c", 0.2165, 0.25, 0.4106], ["O", "4c", 0.4773, 0.25, 0.6997], ["O", "8d", 0.175, 0.0032, 0.62]], "relaxed_in": "r²SCAN", "starting_structure": "a calculated one from the Alexandria database"}, "ground_state": {"method": "r²SCAN", "program": "our DFT code", "energy_above_hull_meV_per_atom": 104, "magnetic_order": "ferromagnetic"}, "notes_on_the_results": {"notes": ["Within 1.5 eV of the Fermi level the density of states, per eV and atom and averaged over about 0.1 eV, is highest (1.67) at −0.80 eV. It stays above half of that from −1.73 to −0.33 eV, which reaches beyond those 1.5 eV. Within 1.5 eV of the Fermi level it is lowest (0.000) at the upper end of that range.", "The remaining notes are on the crystal's structure and ground state.", "The ground state's Fermi level lies about 0.5 eV below a gap of about 3.4 eV, with 4 holes between them for every 32 atoms. The crystal's carriers and moments are those of holes in its anions' p bands. A functional without exact exchange spreads such holes too far, and so can a hybrid on the same symmetric structure. A real crystal would probably trap them, on single anions or in bonds between two, and not be a magnetic metal."]}, "run_times": {"this_property": ["Our DFT code, r²SCAN single point with density of states, 2 runs (32 atoms, 90 k-points, 648-point k-mesh for the density of states, spin-polarised): 3.9 min each on 16 vCPUs (AMD EPYC).", "Of these, the runs added for the analysis of the shells (methods run: r²SCAN) used 62 vCPU-minutes.", "Of these, the runs added for the analysis of the Fermi level (methods run: r²SCAN) used 62 vCPU-minutes.", "A calculation may also rest on runs that weren't added for it."]}}